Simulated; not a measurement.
{"formula": "BaGeTeO6", "space_group": "P312", "property": "Seebeck coefficient against doping and temperature", "of": {"carriers": "electrons"}, "method": {"name": "Boltzmann equation at a constant relaxation time, on HSE06's bands with spin–orbit coupling, as our own script fitted them to its levels and r²SCAN's", "program": "The DFT code and BoltzTraP2 26.3.1", "known_error": "In our only tests with gaps over 1 eV in r²SCAN, on three oxides and TiCoSb, whose gaps reach 2.2 eV, it fell short of all 14 measured coefficients, typically by a third."}, "notes": ["BoltzTraP2 interpolated the bands from 95 k-points that symmetry leaves distinct, and misses further points near the edges by about 2 meV.", "Each mass is that of one parabolic band with as many electrons and the same conductivity or Seebeck coefficient.", "The values without an axis are for grains of all orientations side by side.", "While one sign of carrier conducts, the coefficient depends on how the relaxation time changes with energy, and not on its length. The second set of values has scattering in proportion to the density of states, which in doped crystals missed measurements by more, nearly always falling short, and sometimes had the wrong sign.", "The highest power factor is sought among the dopings of 10¹⁷ to 10²¹ per cm³ that give the coefficient the carriers' own sign, and leave the Fermi level within 0.5 eV of the gap.", "Doping only moves the Fermi level in the static crystal's bands, which is crude at 10²¹ per cm³. Phonon drag and polarons are left out, and whether the crystal can be so doped or so heated isn't calculated.", "The remaining notes are on the crystal's structure and ground state.", "The gap in r²SCAN is typically 20 to 30% too narrow, by our tests."], "caution": "Some of these results are doubtful; see the notes after them.", "values": {"net_doping_per_cm3": [1e+18, 1e+19, 1e+20, 1e+21], "seebeck_coefficient_microvolt_per_K": {"300 K": [-400, -210, -67, null], "600 K": [-491, -296, -123, null], "900 K": [-546, -349, -166, null]}, "seebeck_coefficient_with_scattering_by_density_of_states_microvolt_per_K": {"300 K": [-349, -165, -40, null], "600 K": [-439, -245, -81, null], "900 K": [-490, -294, -115, null]}, "seebeck_coefficient_by_axis_microvolt_per_K": {"a": {"300 K": [-400, -210, -68, null], "600 K": [-492, -297, -124, null], "900 K": [-547, -351, -168, null]}, "c": {"300 K": [-399, -209, -66, null], "600 K": [-489, -294, -120, null], "900 K": [-541, -344, -160, null]}}, "conductivity_over_relaxation_time_1e18_per_ohm_m_s": {"300 K": [0.057, 0.57, 5.3, null], "600 K": [0.055, 0.54, 5.1, null], "900 K": [0.052, 0.51, 4.9, null]}, "conductivity_over_relaxation_time_by_axis_1e18_per_ohm_m_s": {"a": {"300 K": [0.064, 0.64, 6.0, null], "600 K": [0.061, 0.61, 5.8, null], "900 K": [0.058, 0.58, 5.6, null]}, "c": {"300 K": [0.043, 0.43, 3.9, null], "600 K": [0.041, 0.4, 3.8, null], "900 K": [0.038, 0.38, 3.5, null]}}, "fermi_level_above_the_conduction_band_bottom_eV": {"300 K": [-0.05, 0.02, 0.15, null], "600 K": [-0.17, -0.04, 0.13, null], "900 K": [-0.3, -0.12, 0.11, null]}, "conductivity_mass_in_electron_masses": {"300 K": [0.49, 0.5, 0.53, null], "600 K": [0.52, 0.52, 0.55, null], "900 K": [0.55, 0.55, 0.58, null]}, "seebeck_mass_in_electron_masses": {"300 K": [0.48, 0.49, 0.5, null], "600 K": [0.49, 0.49, 0.5, null], "900 K": [0.5, 0.5, 0.51, null]}, "highest_power_factor_over_relaxation_time_1e10_W_per_m_K2_s": {"300 K": 2.9, "600 K": 7.8, "900 K": 14}, "doping_at_that_power_factor_per_cm3": {"300 K": 3e+19, "600 K": 8e+19, "900 K": 1e+20}, "seebeck_coefficient_at_that_power_factor_microvolt_per_K": {"300 K": -130, "600 K": -135, "900 K": -140}, "gap_of_these_bands_eV": 5.01}, "structure": {"cell": {"a": 5.11, "c": 5.848}, "sites": [["Ba", "1a", 0, 0, 0], ["Ge", "1d", "1/3", "2/3", 0.5], ["Te", "1f", "2/3", "1/3", 0.5], ["O", "6l", 0.0039, 0.3885, 0.6856]], "relaxed_in": "r²SCAN", "starting_structure": "a calculated one, made by putting other elements into a structure from the Materials Project or the Crystallography Open Database and relaxing it with the learned potential PET-OMat"}, "ground_state": {"method": "r²SCAN", "program": "dft", "energy_above_hull_meV_per_atom": 0, "magnetic_order": "none"}, "notes_on_the_results": {"notes": ["The bands are r²SCAN's, corrected by a fit to HSE06's own levels at 43 k-points. Near the edges the fit misses a point that is left out of it by about 4 meV, on average.", "The bands have a gap of 5.01 eV, against a gap of 3.93 eV in r²SCAN with spin–orbit coupling.", "Within 0.3 eV of their bottom, the conduction bands have minima at Γ (one valley).", "A null Seebeck coefficient at one doping is where the Fermi level would lie over 0.5 eV beyond the gap, which wasn't calculated."]}, "run_times": {"this_property": ["r²SCAN+SOC single point with band energies, 2 runs (9 atoms, 81 k-points): 10 s (bands at 55 k-points) and 15 s (bands at 74 k-points) on 16 vCPUs (AMD EPYC).", "r²SCAN+SOC single point with band energies, 3 runs (9 atoms, 81 k-points): from 19 s (bands at 7 k-points) to 29 s (bands at 3 k-points) on 4 vCPUs (Intel Xeon), summing to 71 s.", "Gaussian-process model of a hybrid's correction to the bands, 3 runs: 1 to 2 s each on 4 vCPUs, summing to 4 s.", "HSE06+SOC single point with band energies, 2 runs (9 atoms, 48 k-points, light settings): 69 s (bands at 15 k-points) and 3.1 min (bands at 19 k-points) on 16 vCPUs.", "BoltzTraP2, band interpolation and Boltzmann transport (9 atoms, 20 bands, 95 irreducible k-points): 14 s on 4 vCPUs (Intel Xeon).", "BoltzTraP2, band interpolation and search for valleys (9 atoms, 20 bands, 95 irreducible k-points): 3 s on 4 vCPUs (Intel Xeon).", "Together these used 81 vCPU-minutes."]}}